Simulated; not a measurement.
{"formula": "Sc3Cu4Ga4", "space_group": "Immm", "property": "Bader charges", "method": {"name": "r²SCAN, with Bader's analysis of the density", "program": "our DFT code", "known_error": "In our tests on over 100 crystals, our DFT code's and VASP's mean charges of an element differed by 0.01 e in the median, and by about 0.3 e at most, in perchlorates, where our DFT code's match a calculation with all the electrons."}, "notes": ["Sites are numbered by element in the order of the structure's list, and are given only where an element's atoms differ by 0.05 e or more.", "A Bader charge is not an oxidation state: in a salt it's usually smaller, and in an alloy it also counts how the atoms share the space.", "Our own script averages the atoms' charges, and gives any maximum of the density on a bond between two like atoms of a non-metal or metalloid to those atoms.", "Electrons between the atoms, as in an electride, count as an atom's unless the density has a maximum there."], "structure": {"cell": {"a": 4.049, "b": 6.615, "c": 13.163}, "sites": [["Sc", "2a", 0, 0, 0], ["Sc", "4j", 0.5, 0, 0.3758], ["Cu", "8l", 0, 0.3116, 0.3256], ["Ga", "4h", 0, 0.1904, 0.5], ["Ga", "4i", 0, 0, 0.2212]], "relaxed_in": "r²SCAN", "starting_structure": "a calculated one from the Alexandria database"}, "values": {"mean_charges_e": {"Sc": 1.56, "Cu": -0.49, "Ga": -0.68}, "charges_of_unlike_sites_e": {"Ga1": -1.03, "Ga2": -0.33}, "mean_basin_volumes_Å3": {"Sc": 11.7, "Cu": 15.7, "Ga": 19.5}}, "ground_state": {"method": "r²SCAN", "program": "our DFT code", "energy_above_hull_meV_per_atom": 38, "magnetic_order": "none"}, "run_times": {"this_property": ["Our DFT code, r²SCAN single point with Bader charges (11 atoms, 480 k-points): 40 s on 4 vCPUs (AMD EPYC)."]}}